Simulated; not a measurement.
{"formula": "Li2PrDyO2Se2", "space_group": "P4mm", "property": "band gap", "method": {"name": "HSE06, without phonons or spin–orbit coupling", "program": "our DFT code", "known_error": "In our tests on six semiconductors with 4f electrons in the core, HSE06's gap was narrower than the measured one, mostly an edge of absorption, by 0.35 eV on average and by up to 0.6."}, "notes": ["Real 4f levels can lie within the gap, and absorb light below it.", "Coordinates of k are in the reciprocal axes of the conventional cell.", "The remaining notes are on the crystal's structure and ground state.", "Pr and Dy are calculated as trivalent, with their 4f electrons held in the core, so those moments and levels are left out. Their PAW files are pslibrary's, regenerated with an added f projector that was set by agreement with VASP.", "Pr's filled 4f level can really lie above the anions' bands, and narrow the gap greatly. Pr₂O₃'s measured optical gap is 3.9 eV (quoted by Boust et al., arXiv:2110.00400), while in our test HSE06 gave 5.3 with Pr's 4f shell frozen."], "values": {"band_gap_eV": 3.48, "gap_type": "direct", "valence_top_at": "Γ", "conduction_bottom_at": "Γ", "least_direct_gap_eV": 3.48}, "structure": {"cell": {"a": 3.973, "c": 8.991}, "sites": [["Li", "2c", 0.5, 0, 0], ["Pr", "1a", 0, 0, 0.3729], ["Dy", "1b", 0.5, 0.5, 0.6295], ["O", "2c", 0.5, 0, 0.5132], ["Se", "1a", 0, 0, 0.8277], ["Se", "1b", 0.5, 0.5, 0.1787]], "relaxed_in": "r²SCAN", "starting_structure": "a calculated one from the Open Quantum Materials Database"}, "ground_state": {"method": "r²SCAN", "program": "our DFT code", "energy_above_hull_meV_per_atom": 20, "band_gap_eV": 3.13, "magnetic_order_without_4f_moments": "none"}, "notes_on_the_results": {"notes": ["The valence bands are as high at a point near k = (0.2, 0, 0), to within 0.01 eV."]}, "run_times": {"this_property": ["Our DFT code, HSE06 single point with band energies (8 atoms, 75 k-points, bands at 6 k-points): 81 s on 16 vCPUs (Intel Xeon)."]}}